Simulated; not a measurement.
{"formula": "La2ZnP4", "space_group": "P-4m2", "property": "orbital make-up of the electronic states", "method": {"name": "r²SCAN, with Löwdin's projections of the states", "program": "our DFT code", "known_error": "In our tests on 61 crystals, our DFT code and VASP agreed within 0.05 eV on a centre and 1 point on a share nine times in ten, but another choice of orbitals often changes a share by 10 to 60% of itself, and typically moves a centre by 0.1 eV, or by 0.3 for an early metal's d and 0.7 for a metal's p."}, "notes": ["Our DFT code projects the states on free atoms' orbitals, made orthogonal by Löwdin's method, and our own script averages over energy, so counts and shares are approximate.", "A shell's centre is the mean energy of the middle 80% of its filled states, over all its element's atoms, and its marks are the means around their 10% and 90% points. Its count includes its share of the bonds, so a formally empty shell has one too.", "In our tests against measurement (in arXiv:1505.05245 and arXiv:2007.11150), r²SCAN put the d states of Zn and Cd 1.6 to 3.2 eV too high.", "Energies are from the Fermi level, and states are counted down to −12 eV, or −17 for La 5d, Zn 3d and P 3p. A shell may have gaps between its marks, so its centre is a mean and needn't be a level. Weight in a distant band can pull a mark far out, and the centre too.", "Densities of states are of both spins, and are converged to about 5%, except beside narrow peaks and in dips. Those at the Fermi level are averaged over about 0.1 eV, so beside a steep edge they take in its tail.", "The rest of the states lies in shells that aren't named, such as most elements' outer s, or in no orbital, as between the atoms. Most metals' empty p shells aren't projected on, so their neighbours' counts and shares take in part of that weight.", "The d shell of La is wide enough to take in part of the neighbours' states, so its weight in the filled states and at the Fermi level can be too high.", "The f shell of La is empty in the free atom, so its count is mixed in from other states, and its weight in the filled states and at the Fermi level depends much on the projection."], "values": {"filled_shells": {"La 5d": {"electrons_per_atom": 2.1, "centre_eV": null, "lower_mark_eV": null, "upper_mark_eV": -0.7}, "La 4f": {"electrons_per_atom": 0.2, "centre_eV": -1.5, "lower_mark_eV": -5.8, "upper_mark_eV": -0.4}, "Zn 3d": {"electrons_per_atom": 9.9, "centre_eV": -6.93, "lower_mark_eV": -7.3, "upper_mark_eV": -6.7}, "P 3p": {"electrons_per_atom": 3.8, "centre_eV": -2.22, "lower_mark_eV": -6.0, "upper_mark_eV": -0.6}}, "states_at_the_fermi_level_per_eV_per_atom": 0.21, "mean_states_per_eV_per_atom_in_ranges_from_the_fermi_level": {"−1.5 to 0 eV": 0.77, "−0.3 to 0 eV": 0.25, "0 to 0.3 eV": 0.17, "0 to 1.5 eV": 0.16}, "shares_at_the_fermi_level_percent": {"P 3p": 70, "La 5d": 16, "La 4f": 6, "Zn 3d": 1, "the rest": 8}, "states_at_the_fermi_level_per_eV_per_atom_of_its_element": {"La 5d": 0.12, "La 4f": 0.043, "Zn 3d": 0.017, "P 3p": 0.26}}, "structure": {"cell": {"a": 3.843, "c": 10.328}, "sites": [["La", "2g", 0, 0.5, 0.2603], ["Zn", "1a", 0, 0, 0], ["P", "1c", 0.5, 0.5, 0.5], ["P", "1d", 0, 0, 0.5], ["P", "2g", 0, 0.5, 0.8588]], "relaxed_in": "r²SCAN", "starting_structure": "a guess, made by putting other elements into another crystal's structure, and relaxing or resizing it with learned potentials"}, "ground_state": {"method": "r²SCAN", "program": "our DFT code", "energy_above_hull_meV_per_atom": 162, "magnetic_order": "none"}, "notes_on_the_results": {"notes": ["Part of La 5d lies far down, among the s bands, which pull its lower mark down to −9.8 eV, and can pull its centre too, which comes out at −2.98 eV, so neither is given as a value.", "Within 1.5 eV of the Fermi level the density of states, per eV and atom and averaged over about 0.1 eV, is highest (1.20) at −1.30 eV. It stays above half of that from −1.83 to −0.53 eV, which reaches beyond those 1.5 eV. Within 1.5 eV of the Fermi level it is lowest (0.12) at +0.55 eV."]}, "run_times": {"this_property": ["Our DFT code, r²SCAN single point with density of states (7 atoms, 324 k-points, 2,023-point k-mesh for the density of states): 34 s on 4 vCPUs (AMD EPYC)."]}}